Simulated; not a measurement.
{"formula": "K2CdNpO6", "space_group": "Fm-3m", "property": "magnetic ground state among collinear orders", "method": {"name": "r²SCAN", "program": "dft", "known_error": "On oxides and halides that come out as metals without a U in our tests, it told rightly whether a magnet has a net moment or is an antiferromagnet in 25 of 44, and gave moments to 32 of 38 that have no magnetic order."}, "notes": ["The moments are spins alone, and a site's is that within a sphere whose radius is about 0.4 of its atom's shortest bond.", "The values with spin–orbit coupling rest on a further run, with no atom moved and the spins started along c. All the others leave it out.", "Without a U, r²SCAN can turn an insulating oxide or halide with moments into a metal.", "r²SCAN can give a metal moments that are too large, or that the real one lacks, and can choose the wrong order."], "caution": "Some of these results are doubtful; see the notes after them.", "values": {"magnetic_order": "ferromagnetic", "kind_of_order_is_decided_in_this_method": true, "net_moment_μB_per_formula_unit": 0.97, "magnetisation_T": 0.075, "site_moments_μB": {"Cd": 0.05, "Np": 0.08, "O": 0.13}, "spin_polarisation_at_fermi_level_percent": -52, "with_spin_orbit": {"net_spin_moment_μB_per_formula_unit": 0.35}, "without_it_on_the_same_k_points": {"net_spin_moment_μB_per_formula_unit": 0.99}, "list_of_orders": [{"order": "parallel spins", "energy_meV_per_magnetic_atom": 0}, {"order": "no moments", "energy_meV_per_magnetic_atom": 6.7}]}, "structure": {"cell": {"a": 8.449}, "sites": [["K", "8c", 0.25, 0.25, 0.25], ["Cd", "4a", 0, 0, 0], ["Np", "4b", 0.5, 0.5, 0.5], ["O", "24e", 0.2654, 0, 0]], "relaxed_in": "r²SCAN", "starting_structure": "a calculated one from the Alexandria database"}, "ground_state": {"method": "r²SCAN", "program": "dft", "energy_above_hull_meV_per_atom": 101}, "notes_on_the_results": {"notes": ["By their coarse meshes of k-points, the list's energies can be several meV off.", "The polarisation is averaged over about 0.1 eV, and is negative since it favours the minority spin.", "The pairs that O bridges at over 140° are Cd–O–Np at 4.22 Å (180°).", "This is the lowest state found from four collinear starts. The list's distances and energies, per Cd or Np atom, are from rougher runs with fewer k-points, on the structure relaxed from parallel spins. With the full k-points, and relaxed only where that promised a gain, the best other state lies 5.2 meV per Cd or Np atom higher.", "The majority spin has a gap of 1.09 eV, with the Fermi level within 0.05 eV of its lower edge.", "Spin–orbit coupling takes the ground state's density of states at the Fermi level from 0.45 to 0.54 per eV per atom."]}}